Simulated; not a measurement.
{"material": "amorphous Y₀.₆Si₀.₄O₁.₂₄N₀.₃₁ on 4H-SiC", "family": "amorphous insulators on GaN and silicon carbide", "design": {"channel": "4H-SiC", "host": "Y", "guest": "Si", "share": 0.4, "nitrogen": 0.2}, "what": "one periodic stack of amorphous Y₀.₆Si₀.₄O₁.₂₄N₀.₃₁ and 4H-SiC(0001), with two interfaces", "formula": "Y24C120H24N14O59Si136", "method": "Quenched from the melt with the learned potential PET-MAD, and partly relaxed in r²SCAN with the channel's inner planes held. The barriers use this stack's line-up, HSE06 edges for the channel, and dielectric-dependent PBE0 edges for the vibrating glass. The channel is two mirrored halves, whose backs are capped with hydrogen and face each other across a gap.", "check_against_measurements": {"summary": "Barriers for holes were compared with 18 photoemission values from three groups, mostly of simple oxides on GaN. A change of insulator within one group's values was 0.63 eV off, against 1.03 eV for predicting no change, but among the metal oxides alone it was hardly better than predicting no change. Barriers for electrons failed the same check (1.6 eV off, no better than no change), and oxynitrides, the interface's own dipole and the other properties are unchecked.", "properties": {"barrier for holes": {"bar": "missed, with an error in a change of 0.63 eV, where 0.5 was allowed and predicting no change gives 1.03", "least_change_taken_as_resolved": "0.65 eV"}}, "failed": {"barrier for electrons": "an error in a change of 1.63 eV, against a bar of 0.50 and 1.60 for predicting no change"}}, "known_limit": "Against 12 measured cases on GaN and SiC, ten of this method's conduction edges were within about 0.8 eV, as often high as low. MgO's was about 3 eV too low, and that of an oxide of Al and Ti 1.5 eV too high. So a change in the barrier for electrons between insulators was no better than predicting none.", "caveats": ["By our own rule, a cell is partly crystallised if its cations' strongest Bragg peak is over half a perfect crystal's. Glassy ones have 0.15 to 0.4 of it, and some lie between.", "The hybrid's gaps of these glasses can miss those of real films by about 2 eV either way. Silica's is 9.9 eV against a measured 8.9 (Afanas'ev and Stesmans, 2000), and MgO's barriers on GaN are 2.3 eV for holes and 0.1 for electrons, against a measured 1.2 and 2.8 (Supardan and colleagues, 2019)."], "quench_ps": 13.8, "partly_crystallised": false, "strongest_bragg_peak_of_the_cations": 0.218, "barriers_ev": {"electrons": 0.961, "holes": 1.395}, "r2scan_gap_at_one_k_point_ev": 2.041, "largest_force_left_ev_angstrom": 0.183, "structure_from_learned_potential": {"lattice_angstrom": [[9.228, 5.328, 0.0], [-9.228, 5.328, 0.0], [0.0, 0.0, 44.902]], "sites_fractional": [["Si", 0.9996, 0.4986, 0.608], ["Si", 0.1624, 0.8308, 0.6099], ["Si", 0.0022, 0.0009, 0.613], ["Si", 0.17, 0.3351, 0.6132], ["Si", 0.3282, 0.6684, 0.6118], ["Si", 0.3334, 0.1693, 0.609], ["Si", 0.5018, 0.5047, 0.6072], ["Si", 0.6704, 0.8364, 0.6126], ["Si", 0.5025, 0.0065, 0.611], ["Si", 0.6672, 0.3341, 0.6068], ["Si", 0.8306, 0.6663, 0.609], ["Si", 0.8368, 0.1647, 0.6119], ["C", 0.1656, 0.6674, 0.5953], ["C", 0.332, 0.9997, 0.5972], ["C", 0.1672, 0.169, 0.5974], ["C", 0.332, 0.503, 0.5973], ["C", 0.4993, 0.836, 0.5991], ["C", 0.4994, 0.335, 0.5947], ["C", 0.6678, 0.6706, 0.5949], ["C", 0.8356, 0.9997, 0.5971], ["C", 0.6692, 0.1668, 0.5959], ["C", 0.834, 0.501, 0.5956], ["C", 0.9989, 0.8335, 0.5968], ["C", 0.0027, 0.3327, 0.5972], ["Si", 0.1668, 0.6669, 0.5537], ["Si", 0.333, 0.9996, 0.5544], ["Si", 0.1661, 0.1673, 0.5548], ["Si", 0.3322, 0.5005, 0.5546], ["Si", 0.5, 0.8339, 0.5553], ["Si", 0.4994, 0.3334, 0.5532], ["Si", 0.6673, 0.6683, 0.5537], ["Si", 0.8338, 0.9996, 0.5551], ["Si", 0.6673, 0.1658, 0.554], ["Si", 0.8336, 0.5004, 0.5535], ["Si", 0.9995, 0.8337, 0.5544], ["Si", 0.0007, 0.3325, 0.5547], ["C", 0.1667, 0.5, 0.5403], ["C", 0.3333, 0.8333, 0.5403], ["C", 0.1667, 1.0, 0.5403], ["C", 0.3333, 0.3333, 0.5403], ["C", 0.5, 0.6667, 0.5403], ["C", 0.5, 0.1667, 0.5403], ["C", 0.6667, 0.5, 0.5403], ["C", 0.8333, 0.8333, 0.5403], ["C", 0.6667, 1.0, 0.5403], ["C", 0.8333, 0.3333, 0.5403], ["C", 0.0, 0.6667, 0.5403], ["C", 0.0, 0.1667, 0.5403], ["Si", 0.1667, 0.5, 0.4982], ["Si", 0.3333, 0.8333, 0.4982], ["Si", 0.1667, 1.0, 0.4982], ["Si", 0.3333, 0.3333, 0.4982], ["Si", 0.5, 0.6667, 0.4982], ["Si", 0.5, 0.1667, 0.4982], ["Si", 0.6667, 0.5, 0.4982], ["Si", 0.8333, 0.8333, 0.4982], ["Si", 0.6667, 1.0, 0.4982], ["Si", 0.8333, 0.3333, 0.4982], ["Si", 0.0, 0.6667, 0.4982], ["Si", 0.0, 0.1667, 0.4982], ["C", 0.1667, 0.6667, 0.4841], ["C", 0.3333, 0.0, 0.4841], ["C", 0.1667, 0.1667, 0.4841], ["C", 0.3333, 0.5, 0.4841], ["C", 0.5, 0.8333, 0.4841], ["C", 0.5, 0.3333, 0.4841], ["C", 0.6667, 0.6667, 0.4841], ["C", 0.8333, 0.0, 0.4841], ["C", 0.6667, 0.1667, 0.4841], ["C", 0.8333, 0.5, 0.4841], ["C", 0.0, 0.8333, 0.4841], ["C", 0.0, 0.3333, 0.4841], ["Si", 0.1667, 0.6667, 0.4421], ["Si", 0.3333, 0.0, 0.4421], ["Si", 0.1667, 0.1667, 0.4421], ["Si", 0.3333, 0.5, 0.4421], ["Si", 0.5, 0.8333, 0.4421], ["Si", 0.5, 0.3333, 0.4421], ["Si", 0.6667, 0.6667, 0.4421], ["Si", 0.8333, 0.0, 0.4421], ["Si", 0.6667, 0.1667, 0.4421], ["Si", 0.8333, 0.5, 0.4421], ["Si", 0.0, 0.8333, 0.4421], ["Si", 0.0, 0.3333, 0.4421], ["C", 1.0, 0.5, 0.4282], ["C", 0.1667, 0.8333, 0.4282], ["C", 0.0, 0.0, 0.4282], ["C", 0.1667, 0.3333, 0.4282], ["C", 0.3333, 0.6667, 0.4282], ["C", 0.3333, 0.1667, 0.4282], ["C", 0.5, 0.5, 0.4282], ["C", 0.6667, 0.8333, 0.4282], ["C", 0.5, 1.0, 0.4282], ["C", 0.6667, 0.3333, 0.4282], ["C", 0.8333, 0.6667, 0.4282], ["C", 0.8333, 0.1667, 0.4282], ["Si", 1.0, 0.5, 0.386], ["Si", 0.1667, 0.8333, 0.386], ["Si", 0.0, 0.0, 0.386], ["Si", 0.1667, 0.3333, 0.386], ["Si", 0.3333, 0.6667, 0.386], ["Si", 0.3333, 0.1667, 0.386], ["Si", 0.5, 0.5, 0.386], ["Si", 0.6667, 0.8333, 0.386], ["Si", 0.5, 1.0, 0.386], ["Si", 0.6667, 0.3333, 0.386], ["Si", 0.8333, 0.6667, 0.386], ["Si", 0.8333, 0.1667, 0.386], ["C", 0.1667, 0.6667, 0.372], ["C", 0.3333, 0.0, 0.372], ["C", 0.1667, 0.1667, 0.372], ["C", 0.3333, 0.5, 0.372], ["C", 0.5, 0.8333, 0.372], ["C", 0.5, 0.3333, 0.372], ["C", 0.6667, 0.6667, 0.372], ["C", 0.8333, 0.0, 0.372], ["C", 0.6667, 0.1667, 0.372], ["C", 0.8333, 0.5, 0.372], ["C", 0.0, 0.8333, 0.372], ["C", 0.0, 0.3333, 0.372], ["H", 0.1667, 0.6667, 0.3481], ["H", 0.3333, 0.0, 0.3481], ["H", 0.1667, 0.1667, 0.3481], ["H", 0.3333, 0.5, 0.3481], ["H", 0.5, 0.8333, 0.3481], ["H", 0.5, 0.3333, 0.3481], ["H", 0.6667, 0.6667, 0.3481], ["H", 0.8333, 0.0, 0.3481], ["H", 0.6667, 0.1667, 0.3481], ["H", 0.8333, 0.5, 0.3481], ["H", 0.0, 0.8333, 0.3481], ["H", 0.0, 0.3333, 0.3481], ["Si", 0.999, 0.508, 0.0001], ["Si", 0.1649, 0.8371, 0.0036], ["Si", 0.9963, 0.004, 0.996], ["Si", 0.1666, 0.3435, 0.998], ["Si", 0.3309, 0.6746, 0.0027], ["Si", 0.3362, 0.1669, 0.0004], ["Si", 0.5027, 0.5018, 0.9978], ["Si", 0.6604, 0.8304, 0.9993], ["Si", 0.4993, 0.002, 0.0023], ["Si", 0.6672, 0.3363, 0.9967], ["Si", 0.8309, 0.6688, 0.9995], ["Si", 0.8345, 0.1734, 0.9989], ["C", 0.1649, 0.6705, 0.0156], ["C", 0.3332, 0.0013, 0.0157], ["C", 0.1662, 0.1719, 0.0111], ["C", 0.3339, 0.5061, 0.0125], ["C", 0.4993, 0.836, 0.015], ["C", 0.5006, 0.3348, 0.0133], ["C", 0.6658, 0.6686, 0.0138], ["C", 0.8303, 0.002, 0.0121], ["C", 0.6666, 0.1695, 0.0129], ["C", 0.8311, 0.5026, 0.0135], ["C", 0.9981, 0.8385, 0.0131], ["C", 0.0002, 0.3389, 0.0131], ["Si", 0.166, 0.6668, 0.0572], ["Si", 0.3337, 0.0007, 0.0572], ["Si", 0.1662, 0.1679, 0.0549], ["Si", 0.3334, 0.5005, 0.0556], ["Si", 0.5004, 0.8337, 0.0569], ["Si", 0.5008, 0.3341, 0.0554], ["Si", 0.6666, 0.6666, 0.0557], ["Si", 0.8331, 0.0003, 0.0551], ["Si", 0.667, 0.1676, 0.0557], ["Si", 0.8322, 0.5, 0.0556], ["Si", 0.999, 0.8345, 0.0559], ["Si", 0.0, 0.3339, 0.0557], ["C", 0.1667, 0.5, 0.07], ["C", 0.3333, 0.8333, 0.07], ["C", 0.1667, 1.0, 0.07], ["C", 0.3333, 0.3333, 0.07], ["C", 0.5, 0.6667, 0.07], ["C", 0.5, 0.1667, 0.07], ["C", 0.6667, 0.5, 0.07], ["C", 0.8333, 0.8333, 0.07], ["C", 0.6667, 1.0, 0.07], ["C", 0.8333, 0.3333, 0.07], ["C", 0.0, 0.6667, 0.07], ["C", 0.0, 0.1667, 0.07], ["Si", 0.1667, 0.5, 0.1121], ["Si", 0.3333, 0.8333, 0.1121], ["Si", 0.1667, 1.0, 0.1121], ["Si", 0.3333, 0.3333, 0.1121], ["Si", 0.5, 0.6667, 0.1121], ["Si", 0.5, 0.1667, 0.1121], ["Si", 0.6667, 0.5, 0.1121], ["Si", 0.8333, 0.8333, 0.1121], ["Si", 0.6667, 1.0, 0.1121], ["Si", 0.8333, 0.3333, 0.1121], ["Si", 0.0, 0.6667, 0.1121], ["Si", 0.0, 0.1667, 0.1121], ["C", 0.1667, 0.6667, 0.1262], ["C", 0.3333, 0.0, 0.1262], ["C", 0.1667, 0.1667, 0.1262], ["C", 0.3333, 0.5, 0.1262], ["C", 0.5, 0.8333, 0.1262], ["C", 0.5, 0.3333, 0.1262], ["C", 0.6667, 0.6667, 0.1262], ["C", 0.8333, 0.0, 0.1262], ["C", 0.6667, 0.1667, 0.1262], ["C", 0.8333, 0.5, 0.1262], ["C", 0.0, 0.8333, 0.1262], ["C", 0.0, 0.3333, 0.1262], ["Si", 0.1667, 0.6667, 0.1682], ["Si", 0.3333, 0.0, 0.1682], ["Si", 0.1667, 0.1667, 0.1682], ["Si", 0.3333, 0.5, 0.1682], ["Si", 0.5, 0.8333, 0.1682], ["Si", 0.5, 0.3333, 0.1682], ["Si", 0.6667, 0.6667, 0.1682], ["Si", 0.8333, 0.0, 0.1682], ["Si", 0.6667, 0.1667, 0.1682], ["Si", 0.8333, 0.5, 0.1682], ["Si", 0.0, 0.8333, 0.1682], ["Si", 0.0, 0.3333, 0.1682], ["C", 1.0, 0.5, 0.1821], ["C", 0.1667, 0.8333, 0.1821], ["C", 0.0, 0.0, 0.1821], ["C", 0.1667, 0.3333, 0.1821], ["C", 0.3333, 0.6667, 0.1821], ["C", 0.3333, 0.1667, 0.1821], ["C", 0.5, 0.5, 0.1821], ["C", 0.6667, 0.8333, 0.1821], ["C", 0.5, 1.0, 0.1821], ["C", 0.6667, 0.3333, 0.1821], ["C", 0.8333, 0.6667, 0.1821], ["C", 0.8333, 0.1667, 0.1821], ["Si", 1.0, 0.5, 0.2243], ["Si", 0.1667, 0.8333, 0.2243], ["Si", 0.0, 0.0, 0.2243], ["Si", 0.1667, 0.3333, 0.2243], ["Si", 0.3333, 0.6667, 0.2243], ["Si", 0.3333, 0.1667, 0.2243], ["Si", 0.5, 0.5, 0.2243], ["Si", 0.6667, 0.8333, 0.2243], ["Si", 0.5, 1.0, 0.2243], ["Si", 0.6667, 0.3333, 0.2243], ["Si", 0.8333, 0.6667, 0.2243], ["Si", 0.8333, 0.1667, 0.2243], ["C", 0.1667, 0.6667, 0.2383], ["C", 0.3333, 0.0, 0.2383], ["C", 0.1667, 0.1667, 0.2383], ["C", 0.3333, 0.5, 0.2383], ["C", 0.5, 0.8333, 0.2383], ["C", 0.5, 0.3333, 0.2383], ["C", 0.6667, 0.6667, 0.2383], ["C", 0.8333, 0.0, 0.2383], ["C", 0.6667, 0.1667, 0.2383], ["C", 0.8333, 0.5, 0.2383], ["C", 0.0, 0.8333, 0.2383], ["C", 0.0, 0.3333, 0.2383], ["H", 0.1667, 0.6667, 0.2622], ["H", 0.3333, 0.0, 0.2622], ["H", 0.1667, 0.1667, 0.2622], ["H", 0.3333, 0.5, 0.2622], ["H", 0.5, 0.8333, 0.2622], ["H", 0.5, 0.3333, 0.2622], ["H", 0.6667, 0.6667, 0.2622], ["H", 0.8333, 0.0, 0.2622], ["H", 0.6667, 0.1667, 0.2622], ["H", 0.8333, 0.5, 0.2622], ["H", 0.0, 0.8333, 0.2622], ["H", 0.0, 0.3333, 0.2622], ["Y", 0.3787, 0.5673, 0.9364], ["Y", 0.0176, 0.9896, 0.8026], ["O", 0.8431, 0.1597, 0.6474], ["O", 0.0304, 0.1204, 0.7636], ["Y", 0.4748, 0.933, 0.8624], ["O", 0.5179, 0.5199, 0.6437], ["O", 0.8074, 0.5048, 0.7356], ["O", 0.9394, 0.7733, 0.7818], ["Y", 0.7844, 0.992, 0.9361], ["Y", 0.0409, 0.3572, 0.6868], ["Y", 0.0093, 0.3089, 0.8426], ["O", 0.9538, 0.1228, 0.7068], ["Y", 0.4512, 0.7066, 0.733], ["Si", 0.3168, 0.0327, 0.8207], ["Si", 0.4379, 0.215, 0.7262], ["N", 0.9902, 0.0033, 0.9574], ["N", 0.5087, 0.3481, 0.7519], ["O", 0.1714, 0.8668, 0.8226], ["Y", 0.0841, 0.0064, 0.6944], ["O", 0.7714, 0.9716, 0.7973], ["O", 0.2233, 0.4604, 0.785], ["O", 0.6362, 0.8217, 0.963], ["O", 0.6727, 0.637, 0.7526], ["O", 0.2454, 0.4214, 0.857], ["Si", 0.6763, 0.48, 0.7592], ["O", 0.1825, 0.5254, 0.9042], ["O", 0.9747, 0.4874, 0.851], ["O", 0.3805, 0.0852, 0.8552], ["O", 0.6247, 0.04, 0.9015], ["N", 0.6719, 0.3308, 0.9589], ["O", 0.8342, 0.6738, 0.9627], ["O", 0.4646, 0.8921, 0.7058], ["Y", 0.746, 0.412, 0.8459], ["O", 0.6522, 0.3259, 0.6433], ["O", 0.1086, 0.069, 0.8962], ["O", 0.3062, 0.5079, 0.7107], ["O", 0.5112, 0.0429, 0.6484], ["N", 0.5079, 0.5057, 0.9605], ["O", 0.0129, 0.5291, 0.9643], ["Si", 0.3515, 0.9169, 0.7255], ["O", 0.2032, 0.8944, 0.7107], ["Y", 0.7094, 0.0301, 0.6879], ["Si", 0.0616, 0.424, 0.7748], ["Si", 0.9625, 0.0545, 0.8813], ["N", 0.2645, 0.1432, 0.8049], ["N", 0.6423, 0.5948, 0.6939], ["O", 0.5894, 0.8297, 0.8404], ["Y", 0.772, 0.4494, 0.6875], ["O", 0.15, 0.8057, 0.647], ["O", 0.006, 0.5115, 0.6452], ["Y", 0.2127, 0.2011, 0.9377], ["Y", 0.6717, 0.4959, 0.9315], ["O", 0.758, 0.3215, 0.8984], ["N", 0.2734, 0.1997, 0.7175], ["Si", 0.3228, 0.8463, 0.9504], ["O", 0.5855, 0.4683, 0.8603], ["O", 0.0662, 0.577, 0.7768], ["O", 0.441, 0.9885, 0.8086], ["Si", 0.816, 0.6559, 0.8041], ["Y", 0.2799, 0.2915, 0.7666], ["Si", 0.6651, 0.6662, 0.6597], ["Y", 0.5097, 0.1608, 0.9295], ["O", 0.4739, 0.9807, 0.9645], ["O", 0.8723, 0.6811, 0.839], ["N", 0.4209, 0.294, 0.911], ["O", 0.4567, 0.6382, 0.8894], ["N", 0.7332, 0.4797, 0.7951], ["O", 0.804, 0.6482, 0.6456], ["Y", 0.9623, 0.3826, 0.9301], ["O", 0.6829, 0.8408, 0.7186], ["O", 0.3155, 0.8788, 0.9159], ["O", 0.1783, 0.8369, 0.9658], ["O", 0.9883, 0.0776, 0.8454], ["N", 0.6721, 0.8221, 0.6505], ["O", 0.1848, 0.3429, 0.6498], ["Y", 0.6954, 0.1275, 0.7926], ["O", 0.844, 0.1863, 0.9618], ["O", 0.2908, 0.785, 0.7502], ["O", 0.0238, 0.0014, 0.6483], ["O", 0.903, 0.6623, 0.9003], ["Si", 0.5077, 0.1893, 0.6601], ["N", 0.7264, 0.1791, 0.8456], ["Y", 0.363, 0.2878, 0.8652], ["O", 0.8201, 0.2831, 0.6935], ["Si", 0.7368, 0.723, 0.7206], ["O", 0.3371, 0.1394, 0.9644], ["N", 0.2838, 0.7056, 0.8529], ["O", 0.3255, 0.7038, 0.9642], ["Si", 0.9331, 0.1608, 0.7417], ["O", 0.4365, 0.0731, 0.7418], ["Si", 0.6344, 0.8188, 0.8062], ["Y", 0.6742, 0.6979, 0.8641], ["O", 0.6899, 0.7032, 0.8114], ["O", 0.1715, 0.3648, 0.9602], ["Si", 0.1431, 0.6612, 0.6613], ["O", 0.7666, 0.1113, 0.7472], ["N", 0.9189, 0.1855, 0.893], ["O", 0.2902, 0.6634, 0.6485], ["O", 0.0822, 0.6071, 0.6946], ["Si", 0.7561, 0.1793, 0.8828], ["Y", 0.0346, 0.7009, 0.74], ["Y", 0.3865, 0.3971, 0.6855], ["O", 0.0287, 0.3451, 0.7414], ["Si", 0.2901, 0.5767, 0.8742], ["O", 0.8264, 0.8964, 0.8926], ["Y", 0.005, 0.8247, 0.934], ["Y", 0.283, 0.731, 0.8009], ["N", 0.5336, 0.2572, 0.6937], ["Y", 0.0688, 0.7071, 0.8634], ["O", 0.3595, 0.1806, 0.646], ["O", 0.9123, 0.7997, 0.7164], ["O", 0.9353, 0.3017, 0.7961], ["O", 0.4981, 0.7643, 0.7838]]}, "structure_after_r2scan": {"lattice_angstrom": [[9.228, 5.328, 0.0], [-9.228, 5.328, 0.0], [0.0, 0.0, 44.902]], "sites_fractional": [["Si", 0.0011, 0.4973, 0.6079], ["Si", 0.1644, 0.8288, 0.6106], ["Si", 0.0056, 0.9996, 0.6135], ["Si", 0.174, 0.3344, 0.6132], ["Si", 0.3311, 0.6664, 0.6115], ["Si", 0.3358, 0.1675, 0.6098], ["Si", 0.504, 0.5029, 0.6082], ["Si", 0.6725, 0.8343, 0.6131], ["Si", 0.5048, 0.0049, 0.6112], ["Si", 0.6694, 0.3329, 0.6069], ["Si", 0.8333, 0.6649, 0.6089], ["Si", 0.841, 0.1646, 0.6118], ["C", 0.1675, 0.6661, 0.5955], ["C", 0.3336, 0.9981, 0.5976], ["C", 0.1698, 0.1676, 0.5976], ["C", 0.3355, 0.5022, 0.5973], ["C", 0.5018, 0.8348, 0.5993], ["C", 0.5012, 0.3338, 0.5952], ["C", 0.6693, 0.6685, 0.5952], ["C", 0.8377, 0.9984, 0.5974], ["C", 0.6718, 0.1659, 0.5961], ["C", 0.8357, 0.4996, 0.5954], ["C", 0.0014, 0.8322, 0.597], ["C", 0.0054, 0.3326, 0.5972], ["Si", 0.167, 0.6667, 0.5539], ["Si", 0.3329, 0.9992, 0.5546], ["Si", 0.1667, 0.1669, 0.555], ["Si", 0.333, 0.5003, 0.5547], ["Si", 0.5006, 0.8338, 0.5554], ["Si", 0.4995, 0.3333, 0.5536], ["Si", 0.6674, 0.6679, 0.5539], ["Si", 0.8342, 0.9993, 0.5553], ["Si", 0.6678, 0.1656, 0.5542], ["Si", 0.8337, 0.5, 0.5535], ["Si", 0.0, 0.8335, 0.5546], ["Si", 0.0012, 0.3325, 0.5547], ["C", 0.1667, 0.5, 0.5403], ["C", 0.3333, 0.8333, 0.5403], ["C", 0.1667, 1.0, 0.5403], ["C", 0.3333, 0.3333, 0.5403], ["C", 0.5, 0.6667, 0.5403], ["C", 0.5, 0.1667, 0.5403], ["C", 0.6667, 0.5, 0.5403], ["C", 0.8333, 0.8333, 0.5403], ["C", 0.6667, 1.0, 0.5403], ["C", 0.8333, 0.3333, 0.5403], ["C", 0.0, 0.6667, 0.5403], ["C", 0.0, 0.1667, 0.5403], ["Si", 0.1667, 0.5, 0.4982], ["Si", 0.3333, 0.8333, 0.4982], ["Si", 0.1667, 1.0, 0.4982], ["Si", 0.3333, 0.3333, 0.4982], ["Si", 0.5, 0.6667, 0.4982], ["Si", 0.5, 0.1667, 0.4982], ["Si", 0.6667, 0.5, 0.4982], ["Si", 0.8333, 0.8333, 0.4982], ["Si", 0.6667, 1.0, 0.4982], ["Si", 0.8333, 0.3333, 0.4982], ["Si", 0.0, 0.6667, 0.4982], ["Si", 0.0, 0.1667, 0.4982], ["C", 0.1667, 0.6667, 0.4841], ["C", 0.3333, 0.0, 0.4841], ["C", 0.1667, 0.1667, 0.4841], ["C", 0.3333, 0.5, 0.4841], ["C", 0.5, 0.8333, 0.4841], ["C", 0.5, 0.3333, 0.4841], ["C", 0.6667, 0.6667, 0.4841], ["C", 0.8333, 0.0, 0.4841], ["C", 0.6667, 0.1667, 0.4841], ["C", 0.8333, 0.5, 0.4841], ["C", 0.0, 0.8333, 0.4841], ["C", 0.0, 0.3333, 0.4841], ["Si", 0.1667, 0.6667, 0.4421], ["Si", 0.3333, 0.0, 0.4421], ["Si", 0.1667, 0.1667, 0.4421], ["Si", 0.3333, 0.5, 0.4421], ["Si", 0.5, 0.8333, 0.4421], ["Si", 0.5, 0.3333, 0.4421], ["Si", 0.6667, 0.6667, 0.4421], ["Si", 0.8333, 0.0, 0.4421], ["Si", 0.6667, 0.1667, 0.4421], ["Si", 0.8333, 0.5, 0.4421], ["Si", 0.0, 0.8333, 0.4421], ["Si", 0.0, 0.3333, 0.4421], ["C", 1.0, 0.5, 0.4282], ["C", 0.1667, 0.8333, 0.4282], ["C", 0.0, 0.0, 0.4282], ["C", 0.1667, 0.3333, 0.4282], ["C", 0.3333, 0.6667, 0.4282], ["C", 0.3333, 0.1667, 0.4282], ["C", 0.5, 0.5, 0.4282], ["C", 0.6667, 0.8333, 0.4282], ["C", 0.5, 1.0, 0.4282], ["C", 0.6667, 0.3333, 0.4282], ["C", 0.8333, 0.6667, 0.4282], ["C", 0.8333, 0.1667, 0.4282], ["Si", 1.0, 0.5, 0.386], ["Si", 0.1667, 0.8333, 0.386], ["Si", 0.0, 0.0, 0.386], ["Si", 0.1667, 0.3333, 0.386], ["Si", 0.3333, 0.6667, 0.386], ["Si", 0.3333, 0.1667, 0.386], ["Si", 0.5, 0.5, 0.386], ["Si", 0.6667, 0.8333, 0.386], ["Si", 0.5, 1.0, 0.386], ["Si", 0.6667, 0.3333, 0.386], ["Si", 0.8333, 0.6667, 0.386], ["Si", 0.8333, 0.1667, 0.386], ["C", 0.1667, 0.6667, 0.372], ["C", 0.3333, 0.0, 0.372], ["C", 0.1667, 0.1667, 0.372], ["C", 0.3333, 0.5, 0.372], ["C", 0.5, 0.8333, 0.372], ["C", 0.5, 0.3333, 0.372], ["C", 0.6667, 0.6667, 0.372], ["C", 0.8333, 0.0, 0.372], ["C", 0.6667, 0.1667, 0.372], ["C", 0.8333, 0.5, 0.372], ["C", 0.0, 0.8333, 0.372], ["C", 0.0, 0.3333, 0.372], ["H", 0.1667, 0.6667, 0.3481], ["H", 0.3333, 0.0, 0.3481], ["H", 0.1667, 0.1667, 0.3481], ["H", 0.3333, 0.5, 0.3481], ["H", 0.5, 0.8333, 0.3481], ["H", 0.5, 0.3333, 0.3481], ["H", 0.6667, 0.6667, 0.3481], ["H", 0.8333, 0.0, 0.3481], ["H", 0.6667, 0.1667, 0.3481], ["H", 0.8333, 0.5, 0.3481], ["H", 0.0, 0.8333, 0.3481], ["H", 0.0, 0.3333, 0.3481], ["Si", 0.9956, 0.5026, 0.9995], ["Si", 0.1605, 0.8326, 0.0047], ["Si", 0.0001, 0.002, 0.9962], ["Si", 0.1615, 0.3355, 0.9984], ["Si", 0.3252, 0.6674, 0.0027], ["Si", 0.3354, 0.1631, 0.0007], ["Si", 0.4958, 0.4944, 0.9972], ["Si", 0.6606, 0.8291, 0.9993], ["Si", 0.4923, 0.9947, 0.0016], ["Si", 0.6654, 0.3342, 0.998], ["Si", 0.8298, 0.6663, 0.9991], ["Si", 0.8317, 0.1701, 0.9984], ["C", 0.1611, 0.6657, 0.0158], ["C", 0.3303, 0.997, 0.016], ["C", 0.1664, 0.1686, 0.0121], ["C", 0.3299, 0.5008, 0.0126], ["C", 0.4964, 0.8312, 0.0144], ["C", 0.4985, 0.3324, 0.0139], ["C", 0.6622, 0.6643, 0.0128], ["C", 0.8303, 0.9998, 0.0117], ["C", 0.6619, 0.1633, 0.0126], ["C", 0.8304, 0.5009, 0.0138], ["C", 0.9949, 0.8345, 0.0139], ["C", 0.9964, 0.3345, 0.0134], ["Si", 0.1651, 0.6656, 0.0571], ["Si", 0.3335, 0.0002, 0.0572], ["Si", 0.1664, 0.1672, 0.055], ["Si", 0.3329, 0.4997, 0.0555], ["Si", 0.5, 0.8331, 0.0565], ["Si", 0.5002, 0.3339, 0.0555], ["Si", 0.6658, 0.6656, 0.0553], ["Si", 0.8331, 0.9999, 0.0549], ["Si", 0.6658, 0.166, 0.0554], ["Si", 0.8325, 0.5001, 0.0556], ["Si", 0.9983, 0.8337, 0.056], ["Si", 0.9992, 0.3333, 0.0556], ["C", 0.1667, 0.5, 0.07], ["C", 0.3333, 0.8333, 0.07], ["C", 0.1667, 1.0, 0.07], ["C", 0.3333, 0.3333, 0.07], ["C", 0.5, 0.6667, 0.07], ["C", 0.5, 0.1667, 0.07], ["C", 0.6667, 0.5, 0.07], ["C", 0.8333, 0.8333, 0.07], ["C", 0.6667, 1.0, 0.07], ["C", 0.8333, 0.3333, 0.07], ["C", 0.0, 0.6667, 0.07], ["C", 0.0, 0.1667, 0.07], ["Si", 0.1667, 0.5, 0.1121], ["Si", 0.3333, 0.8333, 0.1121], ["Si", 0.1667, 1.0, 0.1121], ["Si", 0.3333, 0.3333, 0.1121], ["Si", 0.5, 0.6667, 0.1121], ["Si", 0.5, 0.1667, 0.1121], ["Si", 0.6667, 0.5, 0.1121], ["Si", 0.8333, 0.8333, 0.1121], ["Si", 0.6667, 1.0, 0.1121], ["Si", 0.8333, 0.3333, 0.1121], ["Si", 0.0, 0.6667, 0.1121], ["Si", 0.0, 0.1667, 0.1121], ["C", 0.1667, 0.6667, 0.1262], ["C", 0.3333, 0.0, 0.1262], ["C", 0.1667, 0.1667, 0.1262], ["C", 0.3333, 0.5, 0.1262], ["C", 0.5, 0.8333, 0.1262], ["C", 0.5, 0.3333, 0.1262], ["C", 0.6667, 0.6667, 0.1262], ["C", 0.8333, 0.0, 0.1262], ["C", 0.6667, 0.1667, 0.1262], ["C", 0.8333, 0.5, 0.1262], ["C", 0.0, 0.8333, 0.1262], ["C", 0.0, 0.3333, 0.1262], ["Si", 0.1667, 0.6667, 0.1682], ["Si", 0.3333, 0.0, 0.1682], ["Si", 0.1667, 0.1667, 0.1682], ["Si", 0.3333, 0.5, 0.1682], ["Si", 0.5, 0.8333, 0.1682], ["Si", 0.5, 0.3333, 0.1682], ["Si", 0.6667, 0.6667, 0.1682], ["Si", 0.8333, 0.0, 0.1682], ["Si", 0.6667, 0.1667, 0.1682], ["Si", 0.8333, 0.5, 0.1682], ["Si", 0.0, 0.8333, 0.1682], ["Si", 0.0, 0.3333, 0.1682], ["C", 1.0, 0.5, 0.1821], ["C", 0.1667, 0.8333, 0.1821], ["C", 0.0, 0.0, 0.1821], ["C", 0.1667, 0.3333, 0.1821], ["C", 0.3333, 0.6667, 0.1821], ["C", 0.3333, 0.1667, 0.1821], ["C", 0.5, 0.5, 0.1821], ["C", 0.6667, 0.8333, 0.1821], ["C", 0.5, 1.0, 0.1821], ["C", 0.6667, 0.3333, 0.1821], ["C", 0.8333, 0.6667, 0.1821], ["C", 0.8333, 0.1667, 0.1821], ["Si", 1.0, 0.5, 0.2243], ["Si", 0.1667, 0.8333, 0.2243], ["Si", 0.0, 0.0, 0.2243], ["Si", 0.1667, 0.3333, 0.2243], ["Si", 0.3333, 0.6667, 0.2243], ["Si", 0.3333, 0.1667, 0.2243], ["Si", 0.5, 0.5, 0.2243], ["Si", 0.6667, 0.8333, 0.2243], ["Si", 0.5, 1.0, 0.2243], ["Si", 0.6667, 0.3333, 0.2243], ["Si", 0.8333, 0.6667, 0.2243], ["Si", 0.8333, 0.1667, 0.2243], ["C", 0.1667, 0.6667, 0.2383], ["C", 0.3333, 0.0, 0.2383], ["C", 0.1667, 0.1667, 0.2383], ["C", 0.3333, 0.5, 0.2383], ["C", 0.5, 0.8333, 0.2383], ["C", 0.5, 0.3333, 0.2383], ["C", 0.6667, 0.6667, 0.2383], ["C", 0.8333, 0.0, 0.2383], ["C", 0.6667, 0.1667, 0.2383], ["C", 0.8333, 0.5, 0.2383], ["C", 0.0, 0.8333, 0.2383], ["C", 0.0, 0.3333, 0.2383], ["H", 0.1667, 0.6667, 0.2622], ["H", 0.3333, 0.0, 0.2622], ["H", 0.1667, 0.1667, 0.2622], ["H", 0.3333, 0.5, 0.2622], ["H", 0.5, 0.8333, 0.2622], ["H", 0.5, 0.3333, 0.2622], ["H", 0.6667, 0.6667, 0.2622], ["H", 0.8333, 0.0, 0.2622], ["H", 0.6667, 0.1667, 0.2622], ["H", 0.8333, 0.5, 0.2622], ["H", 0.0, 0.8333, 0.2622], ["H", 0.0, 0.3333, 0.2622], ["Y", 0.4505, 0.6369, 0.9367], ["Y", 0.0244, 0.9771, 0.8015], ["O", 0.856, 0.163, 0.6475], ["O", 0.0407, 0.1062, 0.7629], ["Y", 0.5213, 0.9393, 0.8589], ["O", 0.5218, 0.5182, 0.645], ["O", 0.8263, 0.5014, 0.7354], ["O", 0.9849, 0.7658, 0.7816], ["Y", 0.8159, 0.9988, 0.9362], ["Y", 0.031, 0.3357, 0.6832], ["Y", 0.0525, 0.3102, 0.8403], ["O", 0.9719, 0.1187, 0.7058], ["Y", 0.4932, 0.7099, 0.7377], ["Si", 0.3348, 0.0154, 0.8201], ["Si", 0.4567, 0.2091, 0.7271], ["N", 0.0026, 0.0018, 0.9581], ["N", 0.5287, 0.3447, 0.7524], ["O", 0.2058, 0.844, 0.8255], ["Y", 0.1074, 0.9978, 0.6937], ["O", 0.7847, 0.9712, 0.7969], ["O", 0.2057, 0.4101, 0.7938], ["O", 0.6407, 0.8232, 0.9621], ["O", 0.6983, 0.6378, 0.7529], ["O", 0.2838, 0.4123, 0.8588], ["Si", 0.6972, 0.4775, 0.7597], ["O", 0.2437, 0.5262, 0.9073], ["O", 0.0147, 0.4745, 0.8583], ["O", 0.4048, 0.0752, 0.8537], ["O", 0.648, 0.0293, 0.9014], ["N", 0.6732, 0.3331, 0.9609], ["O", 0.8342, 0.6733, 0.9624], ["O", 0.491, 0.8845, 0.7068], ["Y", 0.7853, 0.4082, 0.8475], ["O", 0.6573, 0.3246, 0.6436], ["O", 0.1663, 0.1159, 0.8946], ["O", 0.3476, 0.5022, 0.7211], ["O", 0.5155, 0.0403, 0.6486], ["N", 0.4867, 0.4848, 0.9591], ["O", 0.0087, 0.5184, 0.9636], ["Si", 0.3795, 0.9109, 0.7266], ["O", 0.2298, 0.8856, 0.7118], ["Y", 0.7202, 0.016, 0.6879], ["Si", 0.0693, 0.4068, 0.7763], ["Si", 0.006, 0.0682, 0.8819], ["N", 0.273, 0.1145, 0.8028], ["N", 0.6589, 0.5944, 0.6944], ["O", 0.6364, 0.8243, 0.8438], ["Y", 0.7837, 0.4465, 0.6876], ["O", 0.1531, 0.8004, 0.648], ["O", 0.0072, 0.5086, 0.6453], ["Y", 0.2763, 0.2473, 0.9366], ["Y", 0.6781, 0.4871, 0.9305], ["O", 0.7857, 0.3121, 0.9012], ["N", 0.2885, 0.1869, 0.7192], ["Si", 0.2997, 0.8275, 0.9504], ["O", 0.6229, 0.4634, 0.8592], ["O", 0.1, 0.57, 0.7763], ["O", 0.4664, 0.978, 0.8078], ["Si", 0.8628, 0.6504, 0.8045], ["Y", 0.294, 0.2798, 0.7668], ["Si", 0.6723, 0.6634, 0.6601], ["Y", 0.5507, 0.1584, 0.9311], ["O", 0.4563, 0.9624, 0.9632], ["O", 0.9202, 0.661, 0.839], ["N", 0.4711, 0.2885, 0.9103], ["O", 0.5097, 0.6314, 0.89], ["N", 0.7582, 0.4777, 0.795], ["O", 0.8097, 0.6463, 0.6455], ["Y", 0.0129, 0.3853, 0.93], ["O", 0.7185, 0.8443, 0.7193], ["O", 0.2623, 0.8287, 0.916], ["O", 0.1675, 0.8311, 0.9674], ["O", 0.0123, 0.0733, 0.8456], ["N", 0.6772, 0.8189, 0.651], ["O", 0.1916, 0.343, 0.6496], ["Y", 0.7077, 0.1239, 0.7909], ["O", 0.8402, 0.181, 0.9615], ["O", 0.3275, 0.785, 0.7524], ["O", 0.03, 0.9992, 0.6487], ["O", 0.8876, 0.6516, 0.8995], ["Si", 0.5148, 0.1876, 0.6604], ["N", 0.7449, 0.1699, 0.8469], ["Y", 0.3982, 0.2771, 0.8657], ["O", 0.8197, 0.2712, 0.694], ["Si", 0.764, 0.7202, 0.7205], ["O", 0.3465, 0.1409, 0.965], ["N", 0.3271, 0.6971, 0.8547], ["O", 0.3125, 0.6907, 0.9646], ["Si", 0.9488, 0.1515, 0.7408], ["O", 0.4657, 0.0708, 0.7417], ["Si", 0.6695, 0.8138, 0.8091], ["Y", 0.7364, 0.6935, 0.8663], ["O", 0.7691, 0.7355, 0.8134], ["O", 0.158, 0.3454, 0.9616], ["Si", 0.1493, 0.655, 0.6614], ["O", 0.7827, 0.1037, 0.7464], ["N", 0.9464, 0.1839, 0.8939], ["O", 0.2953, 0.659, 0.6482], ["O", 0.0958, 0.5946, 0.6947], ["Si", 0.7846, 0.1753, 0.8837], ["Y", 0.0613, 0.6911, 0.74], ["Y", 0.4025, 0.3963, 0.6891], ["O", 0.0456, 0.3347, 0.7426], ["Si", 0.3404, 0.5699, 0.8754], ["O", 0.8892, 0.907, 0.8959], ["Y", 0.0079, 0.8239, 0.9324], ["Y", 0.3076, 0.7193, 0.8027], ["N", 0.5457, 0.2573, 0.6939], ["Y", 0.1188, 0.7013, 0.8673], ["O", 0.3643, 0.1769, 0.6469], ["O", 0.9381, 0.7903, 0.7158], ["O", 0.9325, 0.3024, 0.7973], ["O", 0.5225, 0.7336, 0.7891]]}, "definitions": "The barrier for holes is the channel's valence edge less the insulator's, and that for electrons is the insulator's conduction edge less the channel's. By our own rule, the glass's valence edge passes over one filled level for every 20 anions, which in oxides usually puts it 0.2 to 0.7 eV under the highest, and with nitrogen can put it further. Its conduction edge passes over up to as many empty levels that are spread over fewer than ten atoms.", "run_times": ["r²SCAN and HSE06 on the channel's crystal (8 atoms): 8 s on 16 vCPUs (Intel Xeon).", "melt, quench and vibrations of the glass with PET-MAD, 6 runs (107 atoms): 1,632 to 2,508 s each on 4 vCPUs (AMD EPYC).", "r²SCAN relaxation of the glass in the DFT code, 6 runs (107 atoms): 101 to 307 s each on 16 vCPUs (AMD EPYC, Intel Xeon).", "levels of the glass in the DFT code, once with HSE06 and twice with dielectric-dependent PBE0, 6 runs (107 atoms): 181 to 461 s each on 16 vCPUs (AMD EPYC, Intel Xeon).", "melt and quench of the insulator on the channel with PET-MAD, 10 runs (281 atoms): 1,162 to 1,492 s each on 16 vCPUs (AMD EPYC).", "r²SCAN relaxation of the stack in the DFT code, 10 runs (377 atoms): 168 to 832 s each on 16 vCPUs (AMD EPYC, Intel Xeon)."]}